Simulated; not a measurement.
{"formula": "NiNb2O6", "space_group": "Pbcn", "property": "phonon spectrum", "method": {"name": "harmonic phonons by finite displacements in r²SCAN+U", "program": "The DFT code for the forces and phonopy 4.13 for the interpolation, with our own scripts for the force constants and sums", "known_error": "In our tests of r²SCAN on magnetic insulators, mostly with a U, the highest optical frequency at Γ, without any longitudinal shift, was typically 1% from the measured one and at worst 35% (17 crystals), and the entropy, which lacks the spins' part, up to 22% too low (4)."}, "notes": ["The force constants are from frozen waves at 12 distinct wavevectors, on a superlattice that is at least 11 Å across.", "The LO–TO splitting is from Born charges and ε∞ found by perturbation theory with PBEsol+U, on the crystal as relaxed in PBEsol+U, with a U of 6.2 eV on Ni, so the longitudinal modes and the highest frequency are less sure than the rest.", "The sums over the modes are given whether or not the crystal survives to each temperature, and leave out anharmonicity, thermal expansion and the spins' part.", "An instability between the calculated wavevectors could be missed, as could a weak one to a uniform strain.", "The Debye temperature is that of a Debye spectrum with the same mean frequency, and can lie far from the usual one, which rests on the sound waves.", "The dispersion's lines are in the reciprocal axes of the conventional cell, and run from Γ up to the wave that doubles the primitive cell. A point with * is interpolated, which is least sure for the lowest branches, and can make a real mode imaginary. At ζ = 0 the longitudinal modes have their shift for that direction. Only the lowest and the highest modes are listed, and … stands for the rest.", "Wavevectors q are in the reciprocal axes of the conventional cell.", "The remaining notes are on the crystal's structure and ground state.", "In our tests on oxides of divalent Mn or Ni, the gap in r²SCAN with a U was mostly too narrow, by up to 1.8 eV.", "r²SCAN+U can choose the wrong magnetic order, or give one to a crystal that really has none."], "caution": "The crystal's structure or ground state is in some doubt; see the notes after the results.", "values": {"has_imaginary_modes": false, "highest_frequency_cm-1": 882, "optical_frequencies_at_gamma_cm-1": [77, 82, 86, 104, 129, 129, 144, 149, 151, 151, 158, 164, 174, 183, 193, 194, 200, 201, 203, 203, 207, 211, 212, 217, 217, 222, 222, 225, 233, 238, 239, 241, 246, 249, 251, 254, 256, 273, 275, 279, 280, 283, 285, 294, 296, 296, 302, 308, 312, 319, 329, 331, 342, 342, 343, 344, 345, 350, 351, 379, 388, 400, 400, 406, 410, 414, 420, 420, 440, 441, 450, 455, 455, 455, 459, 476, 482, 483, 488, 497, 518, 520, 534, 559, 563, 572, 599, 619, 621, 631, 644, 670, 672, 673, 698, 704, 797, 806, 816, 820, 824, 826, 848, 876, 878], "frequencies_at_zone_boundary_cm-1": {"q = (1/2, 0, 0)": [43, 43, 48, 48, 77, 77, 111, 111, 130, 130, 151, 151, 158, 158, 175, 175, 189, 189, 197, 197, 206, 206, 207, 207, 211, 211, 211, 211, 225, 225, 237, 237, 237, 237, 240, 240, 253, 253, 263, 263, 268, 268, 283, 283, 292, 292, 292, 292, 302, 302, 312, 312, 321, 321, 337, 337, 343, 343, 348, 348, 348, 348, 390, 390, 399, 399, 408, 408, 416, 416, 429, 429, 446, 446, 454, 454, 461, 461, 479, 479, 488, 488, 516, 516, 519, 519, 561, 561, 611, 611, 612, 612, 639, 639, 672, 672, 701, 701, 800, 800, 819, 819, 821, 821, 850, 850, 877, 877], "q = (0, 1/2, 0)": [87, 87, 99, 99, 107, 107, 120, 120, 133, 133, 141, 141, 165, 165, 172, 172, 182, 182, 207, 207, 207, 207, 210, 210, 214, 214, 227, 227, 227, 227, 238, 238, 244, 244, 247, 247, 258, 258, 261, 261, 264, 264, 269, 269, 287, 287, 303, 303, 310, 310, 312, 312, 328, 328, 337, 337, 351, 351, 356, 356, 369, 369, 383, 383, 406, 406, 410, 410, 413, 413, 426, 426, 433, 433, 443, 443, 454, 454, 484, 484, 513, 513, 532, 532, 539, 539, 542, 542, 606, 606, 635, 635, 635, 635, 649, 649, 696, 696, 746, 746, 789, 789, 845, 845, 854, 854, 871, 871], "q = (1/2, 1/2, 0)": [89, 89, 96, 96, 107, 107, 124, 124, 127, 127, 145, 145, 162, 162, 176, 176, 181, 181, 203, 203, 207, 207, 216, 216, 219, 219, 219, 219, 228, 228, 238, 238, 242, 242, 252, 252, 255, 255, 263, 263, 265, 265, 267, 267, 288, 288, 298, 298, 305, 305, 323, 323, 328, 328, 341, 341, 341, 341, 360, 360, 366, 366, 387, 387, 404, 404, 411, 411, 412, 412, 422, 422, 438, 438, 443, 443, 456, 456, 483, 483, 511, 511, 530, 530, 541, 541, 542, 542, 608, 608, 629, 629, 642, 642, 649, 649, 693, 693, 747, 747, 789, 789, 845, 845, 854, 854, 871, 871], "q = (0, 0, 1/2)": [98, 98, 102, 102, 103, 103, 119, 119, 134, 134, 148, 148, 151, 151, 160, 160, 166, 166, 197, 197, 199, 199, 212, 212, 222, 222, 229, 229, 233, 233, 238, 238, 243, 243, 261, 261, 264, 264, 266, 266, 268, 268, 278, 278, 289, 289, 289, 289, 305, 305, 314, 314, 335, 335, 336, 336, 350, 350, 357, 357, 360, 360, 369, 369, 376, 376, 387, 387, 419, 419, 425, 425, 432, 432, 439, 439, 464, 464, 474, 474, 496, 496, 501, 501, 545, 545, 560, 560, 592, 592, 606, 606, 661, 661, 682, 682, 729, 729, 753, 753, 815, 815, 830, 830, 846, 846, 861, 861], "q = (1/2, 0, 1/2)": [99, 99, 99, 99, 111, 111, 111, 111, 140, 140, 140, 140, 155, 155, 155, 155, 181, 181, 181, 181, 208, 208, 208, 208, 224, 224, 224, 224, 238, 238, 238, 238, 247, 247, 247, 247, 269, 269, 269, 269, 277, 277, 277, 277, 283, 283, 283, 283, 312, 312, 312, 312, 335, 335, 335, 335, 352, 352, 352, 352, 364, 364, 364, 364, 384, 384, 384, 384, 420, 420, 420, 420, 437, 437, 437, 437, 469, 469, 469, 469, 499, 499, 499, 499, 552, 552, 552, 552, 600, 600, 600, 600, 669, 669, 669, 669, 743, 743, 743, 743, 820, 820, 820, 820, 856, 856, 856, 856], "q = (1/2, 1/2, 1/2)": [126, 126, 126, 126, 129, 129, 129, 129, 141, 141, 141, 141, 159, 159, 159, 159, 170, 170, 170, 170, 188, 188, 188, 188, 235, 235, 235, 235, 240, 240, 240, 240, 254, 254, 254, 254, 264, 264, 264, 264, 275, 275, 275, 275, 296, 296, 296, 296, 318, 318, 318, 318, 346, 346, 346, 346, 357, 357, 357, 357, 372, 372, 372, 372, 386, 386, 386, 386, 421, 421, 421, 421, 432, 432, 432, 432, 470, 470, 470, 470, 473, 473, 473, 473, 563, 563, 563, 563, 584, 584, 584, 584, 686, 686, 686, 686, 725, 725, 725, 725, 815, 815, 815, 815, 856, 856, 856, 856], "q = (0, 1/2, 1/2)": [126, 126, 126, 126, 128, 128, 128, 128, 144, 144, 144, 144, 155, 155, 155, 155, 171, 171, 171, 171, 189, 189, 189, 189, 230, 230, 230, 230, 246, 246, 246, 246, 258, 258, 258, 258, 263, 263, 263, 263, 270, 270, 270, 270, 300, 300, 300, 300, 315, 315, 315, 315, 346, 346, 346, 346, 360, 360, 360, 360, 370, 370, 370, 370, 386, 386, 386, 386, 423, 423, 423, 423, 432, 432, 432, 432, 469, 469, 469, 469, 474, 474, 474, 474, 563, 563, 563, 563, 584, 584, 584, 584, 687, 687, 687, 687, 725, 725, 725, 725, 816, 816, 816, 816, 856, 856, 856, 856]}, "dispersion_cm-1": {"(ζ, 0, 0)": {"ζ = 0": [0, 0, 0, 77, 82, 86, 104, 129, 129, 144, 149, 151, 151, 158, 164, 174, 183, "…", 824, 846, 848, 876, 878], "ζ = 1/4*": [21, 24, 39, 62, 70, 98, 110, 115, 123, 142, 148, 150, 156, 158, 173, "…", 823, 847, 850, 876, 878], "ζ = 1/2": [43, 43, 48, 48, 77, 77, 111, 111, 130, 130, 151, 151, 158, 158, 175, 175, 189, 189, 197, 197, 206, 206, 207, 207, 211, 211, 211, 211, 225, 225, "…", 800, 800, 819, 819, 821, 821, 850, 850, 877, 877]}, "(0, ζ, 0)": {"ζ = 0": [0, 0, 0, 77, 82, 86, 104, 129, 138, 144, 149, 151, 151, 158, 164, 174, 183, "…", 826, 848, 854, 876, 878], "ζ = 1/4*": [49, 54, 79, 84, 87, 97, 111, 132, 134, 140, 142, 152, 154, 156, 175, "…", 847, 850, 850, 873, 875], "ζ = 1/2": [87, 87, 99, 99, 107, 107, 120, 120, 133, 133, 141, 141, 165, 165, 172, 172, 182, 182, 207, 207, 207, 207, 210, 210, 214, 214, 227, 227, 227, 227, "…", 746, 746, 789, 789, 845, 845, 854, 854, 871, 871]}, "(0, 0, ζ)": {"ζ = 0": [0, 0, 0, 77, 82, 86, 104, 129, 129, 144, 149, 151, 157, 158, 164, 174, 183, "…", 824, 826, 873, 876, 878], "ζ = 1/4": [61, 65, 87, 88, 101, 106, 110, 132, 137, 150, 152, 155, 156, 158, 164, "…", 826, 836, 853, 867, 881], "ζ = 1/2": [98, 98, 102, 102, 103, 103, 119, 119, 134, 134, 148, 148, 151, 151, 160, 160, 166, 166, 197, 197, 199, 199, 212, 212, 222, 222, 229, 229, 233, 233, "…", 753, 753, 815, 815, 830, 830, 846, 846, 861, 861]}}, "density_of_states": {"bin_width_cm-1": 50, "percent_of_modes": [0, 3, 7, 10, 12, 12, 9, 8, 8, 7, 2, 4, 3, 3, 2, 1, 4, 3]}, "mean_frequency_cm-1": 380, "mean_frequency_by_element_cm-1": {"Ni": 214, "Nb": 251, "O": 451}, "debye_temperature_of_the_mean_frequency_K": 729, "widest_gap_cm-1": 0, "zero_point_energy_meV_per_atom": 70.6, "vibrational_free_energy_meV_per_atom": {"50 K": 71, "100 K": 70, "200 K": 62, "298 K": 48, "600 K": -32, "1000 K": -193}, "vibrational_entropy_J_per_K_mol_atoms": {"50 K": 0.7, "100 K": 3.5, "200 K": 10.9, "298 K": 17.6, "600 K": 32.3, "1000 K": 44.4}, "isochoric_heat_capacity_J_per_K_mol_atoms": {"50 K": 1.9, "100 K": 6.9, "200 K": 14.6, "298 K": 18.7, "600 K": 22.9, "1000 K": 24.2}, "isochoric_specific_heat_at_298_K_J_per_g_K": 0.493, "mean_on_site_force_constant_N_per_m": {"Ni": 179, "Nb": 507, "O": 228}, "rms_displacement_along_one_axis_at_298_K_Å": {"Ni": 0.068, "Nb": 0.06, "O": 0.075}, "rms_displacement_along_one_axis_at_0_K_Å": {"Ni": 0.039, "Nb": 0.032, "O": 0.054}, "rms_displacement_by_axis_at_298_K_Å": {"Ni": {"a": 0.07, "b": 0.069, "c": 0.064}, "Nb": {"a": 0.061, "b": 0.061, "c": 0.058}, "O": {"a": 0.076, "b": 0.077, "c": 0.073}}}, "measured": ["The measured highest Raman-active phonon that isn't an LO mode is 882 cm⁻¹, at room temperature, by Raman spectroscopy, on a powder (Peña et al., arXiv:2008.10629, 2020).", "A measured frequency includes anharmonicity, which a harmonic one leaves out, and a mode that the measurement doesn't see can lie higher.", "Measured: highest zone-centre phonon 882 cm⁻¹ (columbite, orthorhombic, powder, 300 K, micro-Raman)."], "structure": {"cell": {"a": 14.085, "b": 5.701, "c": 5.021}, "sites": [["Ni", "4c", 0, 0.1546, 0.25], ["Nb", "8d", 0.1589, 0.3173, 0.7456], ["O", "8d", 0.0787, 0.1155, 0.9109], ["O", "8d", 0.0945, 0.3929, 0.4214], ["O", "8d", 0.2442, 0.3763, 0.0751]], "relaxed_in": "r²SCAN+U (U = 2.4 eV on Ni)", "starting_structure": "a measured one from the Crystallography Open Database"}, "ground_state": {"method": "r²SCAN+U", "program": "dft", "energy_above_hull_meV_per_atom": 0, "magnetic_order": "ferromagnetic", "kind_of_order_is_decided_in_this_method": false}, "notes_on_the_results": {"notes": ["The optical frequencies at Γ are without the shift of the longitudinal modes, which takes none above the highest.", "The zone's boundary is listed only where a wave doubles the cell. The softest mode there has 57% of its kinetic energy on Nb, 27% on O and 16% on Ni, and moves the atoms mostly along b.", "The spectrum has no gap wider than 6 cm⁻¹.", "The forces are those of its calculated ferromagnetic order at 0 K.", "The remaining notes are on the crystal's structure and ground state.", "The magnetic order is undecided, since the lowest states are too close to rank with confidence.", "The gap depends on the order: in r²SCAN+U and on the same k-points, another state, with opposed spins and no net moment, has a gap that is 0.15 eV wider."]}, "run_times": {"this_property": ["r²SCAN+U single point, 183 runs (spin-polarised): from 45 s (36 atoms, 64 k-points) to 13 min (144 atoms, 16 k-points) on 16 vCPUs (AMD EPYC), summing to 13 h.", "PBEsol+U single point, 2 runs (36 atoms, spin-polarised): 43 s (24 k-points) and 73 s (100 k-points) on 4 vCPUs (Intel Xeon).", "PBEsol+U relaxation (36 atoms, 24 k-points, spin-polarised, 6 steps): 34 s on 4 vCPUs (AMD EPYC 9R45).", "PBEsol+U single point with band energies, 2 runs (36 atoms, 100 k-points, spin-polarised): 85 s (bands at 49 k-points) and 2.2 min (bands at 21 k-points) on 4 vCPUs (Intel Xeon).", "PBEsol+U single point with band energies (36 atoms, 100 k-points, bands at 10 k-points, spin-polarised): 18 s on 16 vCPUs (AMD EPYC).", "PBEsol+U DFPT permittivity and Born charges with their ground state (36 atoms, 24 k-points, 96-point k-mesh for the field's response in a reduced basis, spin-polarised): 3.1 min on one H100 GPU.", "phonopy, phonon spectrum and thermal properties from given force constants (36 atoms): 15 s on 4 vCPUs (Intel Xeon).", "phonopy, phonon density of states from given force constants (36 atoms): 3 s on 4 vCPUs (Intel Xeon).", "phonopy, phonon dispersion from given force constants (36 atoms): 3 s on 4 vCPUs (Intel Xeon).", "Together these used 203 vCPU-hours and 3.1 min of an H100."]}}